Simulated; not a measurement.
{"material": "amorphous Si₆₃P₂₅Y₁₂ oxide", "family": "silicate glasses and oxynitrides", "design": {"base": "Si", "second": "Y", "second_percent": 12, "third": "P", "third_percent": 25, "fourth": null, "fourth_percent": 0, "nitrogen": 0}, "nominal_atomic_percent": {"O": 67.37, "P": 8.16, "Si": 20.55, "Y": 3.92}, "method": "One cell of this glass, which learned potentials quenched from the melt and DFT then relaxed. One cell's values scatter about the glass's. Springs kept the hot anions from pairing. So fast a quench leaves more disorder than a real glass has, and the composition may really crystallise or unmix. VASP then calculated the cells in r²SCAN+rVV10 at one k-point, without spin. A cell counts as relaxed if no force is over 0.15 eV/Å. A learned potential proposes how the ions follow a strain or a field, and directions in which it slides are pinned. That can leave one cell's modulus a fifth too high. The moduli are Voigt's averages, an upper bound. Neighbours are counted within 1.32 times the cation's usual distance to its three nearest anions, and their means are over the cations. The mean bond length averages each kind of bond's median. The formation energy is from the elements' crystals and molecules, whose runs had their own cutoff and k-meshes, with no correction. The electrons' responses are plain r²SCAN's. The spectrum is of independent electrons on a finer mesh, with the empty bands raised by HSE06's shift. Tauc's line is fitted where α is 30,000 to 200,000 per cm, and no gap is given where it ends well below the cells' lowest transitions. The index is at 633 nm, from ε∞ in a finite field, with that spectrum's dispersion.", "check_against_measurements": {"summary": "Against measurements on dense films and bulk glasses of oxides and oxynitrides, this method's mean error, and its root-mean-square error in a change, were: density 1% low and 5% (45 cases); Young's modulus 18% low and 21% (29 cases); index 1% high and 3% (34 cases); dielectric constant κ 3% low and 37% (76 cases); Tauc gap 13% low and 23% (31 cases, and 1 with no value). Over amorphous materials of all sorts, they were 1% high and 2% for 50 bond lengths, and 1% high and 13% for 53 coordination numbers. No formation energy or thermal conductivity was compared.", "properties": {"density": {"bar": "met", "least_change_taken_as_resolved": "12%"}, "Young's modulus": {"bar": "missed, with an error in a change of 21% (23% among films), against a bar of 11% and 64% for predicting no change", "least_change_taken_as_resolved": "26%"}, "refractive index": {"bar": "missed, with an error in a change of 4.1% among films, against a bar of 3.5% and 19% for predicting no change", "least_change_taken_as_resolved": "7%"}, "dielectric constant κ": {"bar": "missed, with an error in a change of 37% (45% among films), against a bar of 15% and 90% for predicting no change", "least_change_taken_as_resolved": "57%"}, "Tauc gap": {"bar": "missed, with an error in a change of 23%, against a bar of 9% and 39% for predicting no change", "least_change_taken_as_resolved": "26%"}, "mean bond length": {"bar": "missed, with an error in a change of 2.7% among films, against a bar of 2% and 22% for predicting no change", "least_change_taken_as_resolved": "4%"}, "mean coordination number": {"bar": "missed, with an error in a change of 13% (15% among films), against a bar of 10% and 69% for predicting no change", "least_change_taken_as_resolved": "17%"}}}, "atoms_in_the_cell": {"O": 68, "P": 8, "Si": 21, "Y": 4}, "density_g_per_cm3": 2.652, "youngs_modulus_gpa": 53.919, "mean_coordination": 4.242, "mean_bond_length_angstrom": 1.709, "formation_energy_ev_per_atom": -2.882, "static_dielectric_constant": 5.031, "refractive_index": 1.539, "tauc_gap_ev": 7.02, "bulk_modulus_gpa": 34.412, "shear_modulus_gpa": 21.762, "electronic_dielectric_constant": 2.339, "hse06_gap_between_levels_at_gamma_ev": 5.887, "failures": [], "structure_from_the_learned_potential": {"cubic_cell_side_angstrom": 11.272, "positions_angstrom": {"O": [[5.227, 11.242, 3.483], [3.949, 11.095, 6.575], [0.138, 1.29, 4.402], [2.637, 0.215, 4.395], [9.758, 8.164, 5.861], [5.848, 7.113, 11.122], [10.964, 2.474, 6.646], [7.944, 7.635, 1.408], [6.796, 6.739, 3.646], [5.524, 6.304, 6.003], [8.966, 0.856, 3.84], [6.506, 0.503, 10.438], [6.158, 9.043, 2.506], [5.573, 6.244, 8.691], [8.546, 7.219, 10.289], [5.045, 10.024, 9.021], [8.855, 1.752, 8.026], [6.041, 1.389, 7.716], [8.67, 4.771, 9.386], [5.633, 9.165, 4.941], [1.536, 7.699, 7.403], [8.144, 6.05, 5.798], [4.506, 10.425, 0.224], [3.923, 5.201, 10.422], [1.685, 5.945, 5.389], [1.963, 9.755, 0.848], [2.304, 0.23, 10.265], [4.773, 3.472, 6.526], [8.873, 0.542, 0.508], [6.958, 9.338, 10.834], [3.024, 0.548, 1.792], [1.434, 3.535, 4.766], [10.14, 2.661, 1.663], [0.284, 9.88, 10.267], [6.427, 4.703, 10.784], [0.048, 0.735, 8.678], [6.715, 1.529, 1.617], [4.039, 3.108, 8.907], [4.802, 2.423, 4.204], [0.924, 5.026, 7.671], [6.163, 4.411, 4.58], [1.933, 5.312, 2.992], [10.851, 7.783, 3.438], [7.494, 2.347, 5.762], [10.846, 3.236, 9.095], [7.754, 11.071, 6.633], [9.589, 6.725, 7.938], [4.39, 8.202, 7.278], [3.376, 5.775, 7.39], [0.117, 1.12, 0.007], [10.804, 0.185, 2.306], [3.558, 2.826, 0.093], [9.706, 5.084, 1.112], [8.2, 3.799, 2.754], [2.308, 8.414, 10.064], [0.475, 7.79, 0.467], [7.915, 2.61, 10.668], [10.563, 10.237, 4.459], [10.576, 4.52, 3.296], [1.875, 4.04, 9.913], [8.46, 8.853, 3.706], [7.428, 8.159, 7.241], [10.972, 5.747, 9.893], [2.121, 1.603, 6.255], [3.767, 9.505, 3.142], [1.579, 10.438, 6.485], [6.593, 3.685, 8.473], [3.674, 4.646, 4.637]], "P": [[4.853, 3.666, 5.008], [10.346, 0.324, 3.79], [3.379, 3.724, 10.232], [2.607, 0.129, 5.98], [5.268, 9.646, 3.598], [2.119, 4.871, 4.393], [9.592, 4.054, 2.237], [1.25, 8.847, 11.041]], "Si": [[9.438, 6.169, 9.432], [10.217, 1.164, 1.098], [8.678, 7.328, 6.746], [6.74, 5.931, 5.045], [3.013, 10.954, 0.391], [7.334, 7.814, 11.183], [3.576, 11.186, 3.14], [9.949, 8.681, 4.366], [10.43, 2.023, 8.121], [5.357, 2.831, 7.947], [5.426, 5.835, 10.244], [0.79, 2.252, 5.534], [5.744, 10.354, 10.409], [7.444, 3.882, 9.844], [1.846, 6.212, 7.049], [0.508, 4.545, 9.153], [7.41, 8.002, 2.861], [7.422, 1.303, 0.235], [0.647, 0.215, 10.08], [7.609, 1.338, 6.974], [4.744, 6.657, 7.361]], "Y": [[2.786, 9.301, 8.09], [6.101, 9.822, 7.07], [0.066, 6.286, 2.077], [7.112, 2.133, 3.635]]}}, "structure_relaxed_by_dft": {"cubic_cell_side_angstrom": 11.262, "positions_angstrom": {"O": [[5.233, 11.233, 3.477], [3.978, 11.128, 6.55], [0.151, 1.293, 4.394], [2.65, 0.249, 4.393], [9.768, 8.162, 5.859], [5.831, 7.072, 11.184], [10.941, 2.484, 6.63], [7.946, 7.63, 1.429], [6.797, 6.746, 3.68], [5.543, 6.266, 6.048], [8.971, 0.869, 3.845], [6.517, 0.477, 10.399], [6.144, 9.032, 2.515], [5.548, 6.27, 8.732], [8.516, 7.189, 10.293], [5.017, 10.001, 9.01], [8.832, 1.733, 7.994], [6.033, 1.386, 7.722], [8.654, 4.765, 9.339], [5.593, 9.146, 4.932], [1.527, 7.676, 7.438], [8.165, 6.032, 5.811], [4.508, 10.434, 0.232], [3.915, 5.153, 10.436], [1.692, 5.94, 5.408], [1.962, 9.791, 0.829], [2.327, 0.258, 10.224], [4.748, 3.444, 6.501], [8.879, 0.53, 0.48], [6.925, 9.301, 10.829], [3.022, 0.584, 1.786], [1.432, 3.549, 4.768], [10.111, 2.664, 1.634], [0.343, 9.867, 10.203], [6.424, 4.674, 10.776], [0.046, 0.735, 8.648], [6.722, 1.526, 1.585], [4.017, 3.091, 8.894], [4.789, 2.429, 4.172], [0.921, 5.0, 7.681], [6.148, 4.412, 4.583], [1.921, 5.338, 3.008], [10.847, 7.781, 3.43], [7.446, 2.366, 5.75], [10.817, 3.215, 9.095], [7.716, 11.063, 6.564], [9.601, 6.743, 7.953], [4.369, 8.193, 7.257], [3.375, 5.756, 7.404], [0.137, 1.11, 11.259], [10.797, 0.196, 2.3], [3.54, 2.779, 0.086], [9.667, 5.089, 1.121], [8.197, 3.789, 2.774], [2.356, 8.388, 10.088], [0.478, 7.82, 0.465], [7.915, 2.591, 10.609], [10.564, 10.242, 4.45], [10.576, 4.499, 3.284], [1.868, 4.011, 9.912], [8.457, 8.866, 3.714], [7.425, 8.15, 7.224], [10.96, 5.722, 9.915], [2.113, 1.611, 6.261], [3.751, 9.516, 3.127], [1.616, 10.432, 6.472], [6.557, 3.71, 8.444], [3.665, 4.641, 4.636]], "P": [[4.845, 3.659, 4.992], [10.348, 0.335, 3.783], [3.364, 3.687, 10.225], [2.628, 0.15, 5.973], [5.249, 9.637, 3.594], [2.116, 4.881, 4.4], [9.577, 4.046, 2.234], [1.281, 8.851, 11.026]], "Si": [[9.43, 6.158, 9.435], [10.217, 1.163, 1.08], [8.691, 7.325, 6.748], [6.749, 5.916, 5.07], [3.022, 10.992, 0.379], [7.317, 7.786, 11.2], [3.576, 11.205, 3.13], [9.951, 8.687, 4.365], [10.405, 2.016, 8.099], [5.335, 2.824, 7.928], [5.409, 5.814, 10.273], [0.788, 2.265, 5.527], [5.731, 10.332, 10.395], [7.433, 3.874, 9.807], [1.841, 6.191, 7.067], [0.498, 4.517, 9.16], [7.406, 8.003, 2.88], [7.429, 1.29, 0.2], [0.668, 0.226, 10.043], [7.582, 1.335, 6.946], [4.736, 6.651, 7.38]], "Y": [[2.772, 9.287, 8.1], [6.082, 9.805, 7.055], [0.062, 6.293, 2.062], [7.101, 2.114, 3.612]]}}, "run_times": ["melt and quench on the learned potential PET-MAD-S 1.6 (with VASP's single points, to correct its pressure), 6 runs (98 to 101 atoms): 3,798 to 5,351 s each on 4 vCPUs (Intel Xeon).", "r²SCAN+rVV10 relaxation in VASP, 6 runs (98 to 101 atoms): 334 to 655 s each on 16 vCPUs (AMD EPYC, Intel Xeon).", "r²SCAN response to a field in VASP, 4 runs (98 to 101 atoms): 785 to 2,139 s each on 16 vCPUs (AMD EPYC, Intel Xeon).", "r²SCAN+rVV10 force constants in VASP, 4 runs (98 to 101 atoms): 481 to 1,656 s each on 16 vCPUs (AMD EPYC, Intel Xeon).", "r²SCAN+rVV10 elastic constants in VASP, 6 runs (98 to 101 atoms): 756 to 1,410 s each on 16 vCPUs (AMD EPYC, Intel Xeon).", "HSE06 levels in VASP, 4 runs (98 to 101 atoms): 105 to 289 s each on 16 vCPUs (AMD EPYC, Intel Xeon).", "r²SCAN optical spectrum in VASP, 4 runs (98 to 101 atoms): 395 to 643 s each on 16 vCPUs (AMD EPYC, Intel Xeon).", "r²SCAN response to a field in VASP (again, by damped steps, as the Born charges had missed their sum rule), 3 runs (98 to 101 atoms): 1,136 to 1,447 s each on 16 vCPUs (AMD EPYC, Intel Xeon)."]}